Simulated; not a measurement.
{"formula": "CaSnRuO6", "space_group": "P-31c", "property": "relaxed structure and formation energy", "method": {"name": "r²SCAN", "program": "dft", "known_error": "On oxides and halides in our tests, it missed measured formation enthalpies by 0.07 eV per atom and volumes by 1% on average. Its competing phases and elements may have used any of our builds. Put on one zero, their energies agreed within 0.13 meV per atom in nine of ten, but about one magnetic run in fifty ended in another state."}, "notes": ["A learned potential took the relaxation's first steps, and DFT finished it. No distortion of lower symmetry was looked for, except any that an order of spins or orbitals brings, so the crystal may be unstable against one.", "The values with spin–orbit coupling rest on a further run, with no atom moved and the spins started along c. All the others leave it out.", "The hull is built from a list of measured and predicted phases of these elements, in the same method. Most of those were relaxed by a learned potential and then loosely by DFT, which in a few left the potential's cell as it was.", "In our tests the cohesive energies of 22 transition metals missed by 0.4 eV per atom on average, and a compound carries its elements' errors in proportion.", "The states at the Fermi level are averaged over about 0.1 eV.", "Our list of phases has no other structure of this formula, so none was compared.", "Without a U, r²SCAN can turn an insulating oxide or halide with moments into a metal.", "The magnetic orders were compared without spin–orbit coupling, which is strong on Ru, and can change which is lowest.", "r²SCAN can give a metal moments that are too large, or that the real one lacks, and can choose the wrong order."], "caution": "Some of these results are doubtful; see the notes after them.", "values": {"formation_energy_eV_per_atom": -1.73, "energy_above_hull_meV_per_atom": 107, "cohesive_energy_eV_per_atom": 4.92, "band_gap_eV": 0.0, "states_at_fermi_level_per_eV_per_atom": 0.45, "unenhanced_sommerfeld_coefficient_mJ_per_K2_per_mol_of_atoms": 1.06, "density_g_per_cm3": 5.01, "volume_Å3_per_atom": 13.11, "magnetic_order": "ferromagnetic", "kind_of_order_is_decided_in_this_method": true, "net_moment_μB_per_formula_unit": 2.0, "formation_energy_with_spin_orbit_eV_per_atom": -1.728, "band_gap_with_spin_orbit_eV": 0.0, "states_at_fermi_level_with_spin_orbit_per_eV_per_atom": 0.45, "dimensions_of_bonding": 3, "is_polar": false, "nearest_neighbours_Å": {"Ru–O": 1.92, "Sn–O": 2.06, "Ca–O": 2.38}, "neighbours": {"Ca": "6 O at 2.38 Å [CaO₆ octahedron]", "Sn": "6 O at 2.06 Å [SnO₆ octahedron, angles 77 to 95°]", "Ru": "6 O at 1.92 Å [RuO₆ octahedron, angles 84 to 93°]", "O": "1 Ru at 1.92 Å, 1 Sn at 2.06 Å (Ru–O–Sn 100°) and 1 Ca at 2.38 Å"}, "shortest_distances_of_other_pairs_Å": {"Sn–Ru": 3.04, "Ca–Sn": 3.91, "Ca–Ru": 3.91}, "lowest_mixture_of_other_formulas": [{"formula": "Ca2Ru2O7", "space_group": "Ima2", "share_of_atoms": 0.611, "formation_energy_eV_per_atom": -1.983, "structure_is_by_analogy": true}, {"formula": "SnO2", "space_group": "P4_2/mnm", "share_of_atoms": 0.333, "formation_energy_eV_per_atom": -1.869, "structure_is_from": "the Materials Project"}, {"formula": "O2", "space_group": "C2/m", "share_of_atoms": 0.056, "formation_energy_eV_per_atom": -0.028, "structure_is_from": "the Materials Project"}], "energy_above_that_mixture_meV_per_atom": 107}, "structure": {"cell": {"a": 5.274, "c": 9.799}, "sites": [["Ca", "2b", 0, 0, 0], ["Sn", "2c", "1/3", "2/3", 0.25], ["Ru", "2d", "2/3", "1/3", 0.25], ["O", "12i", 0.0206, 0.3776, 0.6405]], "relaxed_in": "r²SCAN", "before_relaxation": {"source": "a calculated one from the Alexandria database", "space_group": "P-31c", "cell": {"a": 5.344, "c": 9.963}, "sites": [["Ca", "2b", 0, 0, 0], ["Sn", "2c", "1/3", "2/3", 0.25], ["Ru", "2d", "2/3", "1/3", 0.25], ["O", "12i", 0.0205, 0.3769, 0.6406]]}}, "notes_on_the_results": {"notes": ["Through its 6 O, Ca shares corners with 6 Sn and 6 Ru. Through its 6 O, Sn shares edges with 3 Ru, and corners with 6 Ca. Through its 6 O, Ru shares edges with 3 Sn, and corners with 6 Ca.", "The formation energy is relative to fcc Ca, grey Sn, hcp Ru and O₂ molecules.", "The Ru ions lie on a symmetry axis and, by a rough count from the net moment, may have their d level partly filled. Uniform strains that split it led to no clearly lower state, but no run started from a Jahn–Teller distortion that alternates from ion to ion. So r²SCAN could have missed a gap that needs such a distortion, or an order of the orbitals or charges."]}, "run_times": {"relaxation_and_ground_state": ["The learned potential PET-MAD, first guess at the structure, which DFT may not use (18 atoms): 15 s on 4 vCPUs (AMD EPYC).", "r²SCAN single point, 3 runs (18 atoms): from 8 s (48 k-points, spin-polarised) to 9 s (75 k-points, spin-polarised, light settings) on 4 vCPUs (AMD EPYC), summing to 26 s.", "r²SCAN single point, 13 runs (spin-polarised): from 6 s (18 atoms, 150 k-points, light settings) to 45 s (36 atoms, 180 k-points) on 16 vCPUs (AMD EPYC), summing to 4.0 min.", "r²SCAN relaxation, 4 runs (spin-polarised): from 14 s (18 atoms, 196 k-points, 5 steps) to 55 s (36 atoms, 90 k-points, 7 steps) on 16 vCPUs (AMD EPYC), summing to 2.1 min.", "r²SCAN single point with band energies, 2 runs (18 atoms, 600 k-points, spin-polarised): 24 s (bands at 15 k-points) and 42 s (bands at 144 k-points) on 16 vCPUs (AMD EPYC).", "r²SCAN single point with density of states (18 atoms, 75 k-points, 600-point k-mesh for the density of states, spin-polarised): 18 s on 16 vCPUs (AMD EPYC).", "r²SCAN+SOC single point with density of states (18 atoms, 75 k-points, 600-point k-mesh for the density of states): 42 s on 16 vCPUs (AMD EPYC).", "Together these used 2.2 vCPU-hours."]}}